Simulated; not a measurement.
{"formula": "NiRhIr", "space_group": "I4mm", "property": "electric field gradients and quadrupole couplings", "method": {"name": "r²SCAN", "program": "our DFT code", "known_error": "These runs use's own PAW data, which differ from the ground state's."}, "notes": ["The gradients are for atoms at rest. Vzz is the tensor's principal value of largest size. A coupling is the size of eQVzz/h, for the isotope's tabulated quadrupole moment Q (Stone, IAEA, INDC(NDS)-0833, 2021).", "Spin–orbit coupling is left out, which can move the gradients at and beside Ir. In our tests it moved some heavy elements' by next to nothing, and Bi's in Bi₂Se₃ by over half."], "caution": "Some of these results are doubtful; see the notes after them.", "values": {"sites": {"Ni": {"Vzz_1e21_V_per_m2": 2.8, "asymmetry": 0.0, "isotope": "61Ni", "quadrupole_coupling_size_MHz": 11.0, "highest_NQR_line_MHz": 5.49}, "Rh": {"Vzz_1e21_V_per_m2": null}, "Ir": {"Vzz_1e21_V_per_m2": 3.72, "asymmetry": 0.0, "Vzz_axis": "along c", "isotope": "191Ir", "quadrupole_coupling_size_MHz": 73.4, "highest_NQR_line_MHz": 36.7}}}, "structure": {"cell": {"a": 2.68, "c": 10.753}, "sites": [["Ni", "2a", 0, 0, 0], ["Rh", "2a", 0, 0, 0.3351], ["Ir", "2a", 0, 0, 0.6598]], "relaxed_in": "r²SCAN", "starting_structure": "a calculated one from the Alexandria database"}, "ground_state": {"method": "r²SCAN", "program": "our DFT code", "energy_above_hull_meV_per_atom": 62, "magnetic_order": "none"}, "notes_on_the_results": {"notes": ["In 10²¹ V/m², Vzz comes out as −0.07 (asymmetry 0.00) at Rh. That isn't given as a value, since it changes much with the k-points.", "By Löwdin's projections in our DFT code, Ir's d orbitals hold 7.89 electrons, and dxy + dx²−y² − (dxz + dyz)/2 − dz² is −0.06, with z along the axis of Vzz. These counts move charge from anions to cations, so they compare only between sites with like neighbours, and to about 0.03 electron. A positive imbalance makes Vzz more positive, but uneven p orbitals, which aren't counted, often outweigh it.", "The gradient at Ir is less sure than the known error says.", "The gradient at Ni is less sure than the known error says. In our repeats of gradients over 0.3 × 10²¹ V/m² that passed our other checks, our DFT code's and VASP's sizes differed by over a quarter at 17 of 48 sites of Ni, against 4% of the sites of most other elements.", "At Ni, a coarser mesh of k-points may change the gradient by up to a quarter, or by 0.04 × 10²¹ V/m² where it is small."]}, "run_times": {"this_property": ["Our DFT code, r²SCAN single point with electric field gradients (3 atoms, 30,375 k-points): 73 s on 4 vCPUs (Intel Xeon).", "Our DFT code, r²SCAN single point with electric field gradients on a coarser k-mesh as a check (3 atoms, 10,800 k-points): 45 s on 4 vCPUs (Intel Xeon).", "Our DFT code, r²SCAN single point (3 atoms, 6,400 k-points): 51 s on 4 vCPUs (Intel Xeon).", "Together these used 11 vCPU-minutes."]}}